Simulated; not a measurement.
{"formula": "Zr6AuIn", "space_group": "P4/mmm", "property": "Mössbauer parameters", "of": {"nucleus": "197Au"}, "method": {"name": "r²SCAN", "program": "dft", "known_error": "Those of linear gold(I) were 11 to 38% too small, and those of square-planar gold(III) up to 1.9 mm/s off, most of all where the measured one is near zero."}, "notes": ["Spin–orbit coupling is left out, which can move the gradients at and beside Au and In. In our tests it moved some heavy elements' by next to nothing, and Bi's in Bi₂Se₃ by over half.", "The line was fitted to shifts from −1.47 to +2.45 mm/s, so one outside that range may be further off."], "caution": "The crystal's structure or ground state is in some doubt; see the notes after the results.", "structure": {"cell": {"a": 4.415, "c": 8.852}, "sites": [["Zr", "1a", 0, 0, 0], ["Zr", "1b", 0, 0, 0.5], ["Zr", "4i", 0, 0.5, 0.2452], ["Au", "1c", 0.5, 0.5, 0], ["In", "1d", 0.5, 0.5, 0.5]], "relaxed_in": "r²SCAN", "starting_structure": "a calculated one from the Alexandria database"}, "values": {"sites": {"Au": {"isomer_shift_mm_per_s": null, "quadrupole_splitting_mm_per_s": -0.12, "Vzz_1e21_V_per_m2": -1.11, "asymmetry": 0, "Vzz_axis": "along c"}}}, "ground_state": {"method": "r²SCAN", "program": "dft", "energy_above_hull_meV_per_atom": 55, "magnetic_order": "none"}, "notes_on_the_results": {"notes": ["The parameters are for atoms at rest. Velocities are for the γ ray of 77.3 keV. The splitting has the sign of eQVzz, for the ground level's tabulated quadrupole moment Q of +547 mb (Stone, IAEA, INDC(NDS)-0833, 2021).", "At Au the isomer shift comes out as +4.22 mm/s.", "By Löwdin's projections in the DFT code, Au's d orbitals hold 9.50 electrons, and dxy + dx²−y² − (dxz + dyz)/2 − dz² is −0.01, with z along the axis of Vzz. These counts move charge from anions to cations, so they compare only between sites with like neighbours, and to about 0.03 electron. A positive imbalance makes Vzz more positive, but uneven p orbitals, which aren't counted, often outweigh it.", "The isomer shift is against a source in Pt, from the density at the nucleus by a straight line that is fitted to the measured shifts of 12 sites. It misses those by nearly a fifth of their range, so the shift isn't given as a value.", "The remaining notes are on the crystal's structure and ground state.", "Another structure of this formula, one from Alexandria in space group Pm-3, lies 54 meV per atom below the crystal."]}, "run_times": {"this_property": ["r²SCAN single point with electric field gradients (8 atoms, 2,366 k-points): 91 s on 4 vCPUs (Intel Xeon).", "r²SCAN single point with electric field gradients on a coarser k-mesh as a check (8 atoms, 1,000 k-points): 39 s on 4 vCPUs (Intel Xeon).", "r²SCAN single point (8 atoms, 512 k-points): 27 s on 4 vCPUs (Intel Xeon).", "Together these used 10 vCPU-minutes."]}}